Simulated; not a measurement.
{"formula": "La2Ni4Ge3Si", "space_group": "P-4m2", "property": "plasma frequency and Fermi velocity", "method": {"name": "r²SCAN", "program": "The DFT code and BoltzTraP2 26.3.1", "known_error": "In our tests on 28 metals, its plasma frequencies missed the measured ones by 13% in the median and were mostly too high, most of all in the magnets Fe and FeSn, at 1.7 and 2.6 times the measured."}, "notes": ["BoltzTraP2 interpolated the bands from 765 irreducible k-points. The sums over the Fermi surface are at 300 K, without spin–orbit coupling. The plasma frequency is Drude's, unscreened. All electrons are taken to have one mean free path λ, which isn't calculated. Correlations that make electrons heavier are left out."], "values": {"plasma_frequency_eV": 4.21, "rms_fermi_velocity_1e5_m_per_s": 4.18, "resistivity_times_mean_free_path_1e-16_ohm_m2": 12.3, "lowest_plasma_frequency_eV": 2.9, "highest_plasma_frequency_eV": 4.74, "resistivity_times_mean_free_path_along_best_axis_1e-16_ohm_m2": 9.78, "resistivity_times_mean_free_path_along_worst_axis_1e-16_ohm_m2": 24.8}, "structure": {"cell": {"a": 4.151, "c": 9.759}, "sites": [["La", "2g", 0, 0.5, 0.2519], ["Ni", "1a", 0, 0, 0], ["Ni", "1b", 0.5, 0.5, 0], ["Ni", "2g", 0, 0.5, 0.6186], ["Ge", "1c", 0.5, 0.5, 0.5], ["Ge", "2g", 0, 0.5, 0.874], ["Si", "1d", 0, 0, 0.5]], "relaxed_in": "r²SCAN", "starting_structure": "a calculated one from the Alexandria database"}, "ground_state": {"method": "r²SCAN", "program": "dft", "energy_above_hull_meV_per_atom": 18, "magnetic_order": "none"}, "notes_on_the_results": {"notes": ["The plasma frequency is 4.74 eV in the ab plane and 2.90 along c, with a root mean square of 4.21. On their own k-mesh, these sums have 0.65 states per eV and atom at the Fermi level.", "The resistivity times λ is 9.78 × 10⁻¹⁶ Ω m² in the ab plane and 24.8 along c, with a harmonic mean of 12.3."]}, "run_times": {"this_property": ["r²SCAN single point with band energies (10 atoms, 256 k-points, bands at 56 k-points): 24 s on 4 vCPUs (AMD EPYC).", "r²SCAN single point with band energies, 6 runs (10 atoms, 256 k-points): from 13 s (bands at 126 k-points) to 28 s (bands at 765 k-points) on 16 vCPUs (AMD EPYC), summing to 2.3 min.", "BoltzTraP2, band interpolation and Boltzmann transport, 4 runs (10 atoms, 7 bands): from 5 s (56 irreducible k-points) to 9 s (765 irreducible k-points) on 4 vCPUs (AMD EPYC), summing to 25 s.", "Together these used 41 vCPU-minutes."]}}